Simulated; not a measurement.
{"formula": "Na3BP2", "space_group": "P2_1/c", "property": "doping limits", "method": {"name": "r²SCAN supercells of the charged native defects, at one k-point, corrected for their size, and set against HSE06's band edges", "program": "VASP 6.6.1, with our DFT code for the band edges and the permittivity, and pydefect 0.10.1 for the correction", "known_error": "Where two crystals' limits differed by 0.75 eV or more, the one with the lower value had reached the higher measured carrier density in 26 of 26 p-type pairs, mostly against three oxides, and 36 of 47 n-type ones, and in wide gaps the limits can be too hopeful by 0.7 eV or more."}, "notes": ["The limits are from vacancies of Na, B and P; the vacancy of a whole BP₂ ion; interstitial Na, B and P; the antisites P on Na, P on B, Na on P and B on P. Net charges are in brackets, with any spin. With its electrons paired, each is taken at its usual charges, or, if it has none, at growing charges of both signs, up to one that is too great for it, and beyond 4 only as far as its ions' full charges lead. Unpaired electrons are tried where one of those states has a level for them. A listed state needn't be the defect's stable one anywhere in the gap, and at a high charge may include carriers that the host traps beside it. No molecular ion was calculated as an interstitial. The supercell has 72 atoms, and its images lie 11.6 Å apart. There, at one mean-value k-point, away from Γ, VASP relaxed 104 defect structures with PBEsol, and then, with r²SCAN, each defect's best at each charge that it held. A relaxation stops, often at its first step in the second functional, once it is predicted to gain under 4 meV more in the first or 8 meV in the second, and that gain is counted. One that runs out of steps may have up to 50 meV left. The size correction (after Kumagai and Oba) uses a static permittivity of 7.0 to 12.3 by axis.", "A limit is the Fermi level at which the first of these native defects costs nothing, and says nothing of whether a dopant dissolves or is shallow.", "The remaining notes are on the crystal's structure and ground state.", "The gap in r²SCAN is typically 20 to 30% too narrow, by our tests."], "values": {"host_band_gap_eV": 2.61, "p_type_limit_above_valence_band_eV": 0.88, "n_type_limit_below_conduction_band_eV": 0.33, "growth_for_these_limits": "the best for each doping"}, "structure": {"cell": {"a": 6.97, "b": 9.227, "c": 9.112, "beta": 110.91}, "sites": [["Na", "4e", 0.2226, 0.0258, 0.3898], ["Na", "4e", 0.2417, 0.0676, 0.9761], ["Na", "4e", 0.2628, 0.7144, 0.1823], ["B", "4e", 0.226, 0.1715, 0.6821], ["P", "4e", 0.002, 0.7241, 0.3644], ["P", "4e", 0.4475, 0.0605, 0.732]], "relaxed_in": "r²SCAN", "starting_structure": "a measured one from the Crystallography Open Database"}, "ground_state": {"method": "r²SCAN", "program": "our DFT code", "energy_above_hull_meV_per_atom": 6, "magnetic_order": "none"}, "notes_on_the_results": {"notes": ["Aligned by the mean electrostatic potential, HSE06's valence-band top lies 0.24 eV below r²SCAN's, and its conduction-band bottom 0.06 eV above r²SCAN's, whose gap is 2.31 eV with the supercell's settings. The chemical potentials are bounded by the crystal's competing phases, calculated in our DFT code with r²SCAN at 0 K. Any lower form of its own formula is ignored. These energies put the crystal 6 meV per atom above its competing phases of other formulas, which is within the functional's error, so it is taken as level with them, which narrows the chemical potentials' range or fixes them.", "p-type limit: 0.88 eV, counted from the valence-band top into the gap. With the Fermi level there, interstitial Na (+) costs nothing. This is with chemical potentials, counted from the elements at 0 K, of −0.41 eV for Na, −0.33 eV for B and −0.64 eV for P, in equilibrium with solid BP from the Materials Project, solid Na₃P from the Materials Project and solid Na₅P₄ (structure by analogy). The limit depends on how stable solid Na₅P₄ really is, for which only a predicted structure was used.", "In that growth, with the Fermi level at the valence-band top, the formation energies, in the order in which the donors would pin it, are −0.88 eV for interstitial Na (+), −0.91 eV for the BP₂ vacancy (3+), −0.34 eV for the BP₂ vacancy (2+, spin 1/2), 0.15 eV for Na on P (2+), 1.25 eV for interstitial B (3+), 1.51 eV for interstitial P (3+), 2.15 eV for P on Na (4+), 1.09 eV for P on B (2+), 2.27 eV for interstitial B (4+, spin 1/2), 1.88 eV for P on Na (3+, spin 1/2), 1.49 eV for interstitial P (2+, spin 1/2), 0.75 eV for P on B (+, spin 1/2), 1.68 eV for P on Na (2+), 1.03 eV for the P vacancy (+), 2.21 eV for interstitial B (2+, spin 1/2), 1.38 eV for interstitial P (+), 1.59 eV for Na on P (+, spin 1/2) and 2.44 eV for P on Na (+, spin 1/2). Where a defect costs more at a greater charge, by these energies it never takes that charge with the Fermi level in the gap. Interstitial Na (+) has 4 P at 2.86 to 3.24 Å, 2 B at 2.94 to 3.10 Å and 6 Na at 2.96 to 3.45 Å.", "n-type limit: 0.33 eV, counted from the conduction-band bottom into the gap. With the Fermi level there, the Na vacancy (−) costs nothing. This is with chemical potentials, counted from the elements at 0 K, of −0.39 eV for Na, −0.26 eV for B and −0.71 eV for P, in equilibrium with solid BP from the Materials Project, solid Na₃P from the Materials Project and solid B₆P from the Materials Project.", "In that growth, with the Fermi level at the conduction-band bottom, the formation energies, in the order in which the acceptors would pin it, are −0.33 eV for the Na vacancy (−), −0.11 eV for the B vacancy (2−, spin 1/2), −0.06 eV for the B vacancy (3−), 0.13 eV for P on Na (2−), 0.27 eV for P on Na (4−), 0.40 eV for P on Na (3−, spin 1/2), 0.41 eV for interstitial P (−), 0.89 eV for interstitial P (2−, spin 1/2), 1.37 eV for interstitial P (3−), 2.09 eV for interstitial P (4−, spin 1/2), 1.58 eV for B on P (2−), 3.18 eV for the P vacancy (3−), 1.11 eV for P on Na (−, spin 1/2), 2.45 eV for the P vacancy (2−, spin 1/2), 5.42 eV for Na on P (4−), 4.43 eV for Na on P (3−, spin 1/2), 3.72 eV for Na on P (2−), 2.14 eV for B on P (−, spin 1/2), 2.21 eV for the P vacancy (−, spin 1) and 3.45 eV for Na on P (−, spin 1/2). Where a defect costs more at a greater charge, by these energies it never takes that charge with the Fermi level in the gap. Around the Na vacancy (−), its 4 nearest P (at first 2.93 to 3.15 Å away) move about 0.2 Å outwards, its 3 nearest B (at first 2.98 to 3.47 Å away) move about 0.1 Å outwards, and its 2 nearest Na (at first 3.40 to 3.51 Å away) move about 0.2 Å inwards.", "HSE06 often falls short in a gap this wide. DD-RSH-CAM, a hybrid whose exact exchange follows the crystal's screening in r²SCAN, puts the band edges 3.3 eV apart, by our DFT code and without spin–orbit coupling. With its edges in place of HSE06's, the same defects would give a p-type limit of 1.27 eV and an n-type limit of 0.61 eV. In our tests on four oxides and nitrides, published n-type limits lay within about 0.2 eV of DD-RSH-CAM's, and three p-type ones between the two hybrids'.", "The P vacancy (3+), the P vacancy (2+), Na on P (4+) and Na on P (3+) are left out, since each doesn't hold that charge here, and takes electrons from the valence band or from distant atoms. Whether a defect holds a charge was tested only in PBEsol or r²SCAN, so a state that is left out might be held with the Fermi level between r²SCAN's band edge and HSE06's. A hole or an electron in a wide orbital that is made of a band's own states is taken to move with that band's edge from r²SCAN to HSE06. The formation energies above include that change, which is 0.24 eV for interstitial B (4+, spin 1/2), 0.12 eV for the P vacancy (3−), 0.06 eV for the P vacancy (2−, spin 1/2), 0.25 eV for Na on P (4−), 0.06 eV for Na on P (−, spin 1/2) and 0.06 eV for Na on P (3−, spin 1/2).", "The remaining notes are on the crystal's structure and ground state.", "An estimate puts this formula's other structure higher. It rests on a stored DFT result in our DFT code's r²SCAN+rVV10, shifted by a fit to the scale of our DFT code's r²SCAN. Only the shift depends on a structure that a learned potential relaxed."]}, "run_times": {"this_property": ["Our DFT code, r²SCAN single point (24 atoms, 20 k-points): 23 s on 4 vCPUs (AMD EPYC 7R43).", "Our DFT code, HSE06 single point with band energies (24 atoms, 20 k-points, bands at 4 k-points): 3.0 min on 32 vCPUs (Intel Xeon).", "Our DFT code, r²SCAN single point with band energies (24 atoms, 40 k-points, bands at 4 k-points): 9 s on 16 vCPUs (AMD EPYC).", "Our DFT code, r²SCAN DFPT Γ-point phonons, permittivity and Born charges with their ground state (24 atoms, 24 k-points, further k-points of its own for the field's response): 60 s on 16 vCPUs (AMD EPYC).", "pydefect, finite-size charge corrections, 144 runs: 2 to 3 s each on 4 vCPUs, summing to 5.2 min.", "Our DFT code, r²SCAN DFPT permittivity and Born charges with their ground state (24 atoms, 24 k-points, further k-points of its own for the field's response): 5 s on one H100 GPU.", "Our DFT code, RPA@r²SCAN dielectric matrix at one q-point with its ground state (24 atoms, 2 k-points, 2,284 empty bands, 100 eV screening cutoff): 3.9 min on 16 vCPUs (Intel Xeon).", "Our DFT code, DD-RSH-CAM single point (24 atoms, 20 k-points): 2.9 min on 32 vCPUs (Intel Xeon).", "Our DFT code, DD-RSH-CAM's screened stand-in single point with band energies (24 atoms, 20 k-points, bands at 4 k-points): 4.1 min on 32 vCPUs (Intel Xeon).", "Its runs, timed or not, include those on the perfect crystal, and any on an element, but not those behind its hull of competing phases."]}}